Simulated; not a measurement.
{"formula": "Hf3Zr3AuSb2", "space_group": "P-62m", "property": "electric field gradients and quadrupole couplings", "method": {"name": "r²SCAN", "program": "dft", "known_error": "These runs use's own PAW data, which differ from the ground state's."}, "notes": ["The gradients are for atoms at rest. Vzz is the tensor's principal value of largest size. A coupling is the size of eQVzz/h, for the isotope's tabulated quadrupole moment Q (Stone, IAEA, INDC(NDS)-0833, 2021).", "Spin–orbit coupling is left out, which can move the gradients at and beside Hf, Au and Sb. In our tests it moved some heavy elements' by next to nothing, and Bi's in Bi₂Se₃ by over half."], "caution": "Some of these results are doubtful; see the notes after them.", "values": {"sites": {"Hf": {"Vzz_1e21_V_per_m2": 10.1, "asymmetry": 0.2, "isotope": "177Hf", "quadrupole_coupling_size_MHz": 825, "highest_NQR_line_MHz": 176}, "Zr": {"Vzz_1e21_V_per_m2": -6.29, "asymmetry": 0.87, "isotope": "91Zr", "quadrupole_coupling_size_MHz": 26.8, "highest_NQR_line_MHz": 7.23}, "Au": {"Vzz_1e21_V_per_m2": 8.96, "asymmetry": 0.0, "Vzz_axis": "along c", "isotope": "197Au", "quadrupole_coupling_size_MHz": 118, "highest_NQR_line_MHz": 59.2}, "Sb": {"Vzz_1e21_V_per_m2": 1.82, "asymmetry": 0.0, "isotope": "121Sb", "quadrupole_coupling_size_MHz": 23.8, "highest_NQR_line_MHz": 7.15}}}, "structure": {"cell": {"a": 7.747, "c": 3.784}, "sites": [["Hf", "3f", 0.2517, 0, 0], ["Zr", "3g", 0.5934, 0, 0.5], ["Au", "1b", 0, 0, 0.5], ["Sb", "2c", "1/3", "2/3", 0]], "relaxed_in": "r²SCAN", "starting_structure": "a calculated one from the Open Quantum Materials Database"}, "ground_state": {"method": "r²SCAN", "program": "dft", "energy_above_hull_meV_per_atom": 0, "magnetic_order": "none"}, "notes_on_the_results": {"notes": ["By Löwdin's projections in the DFT code, Au's d orbitals hold 9.33 electrons, and dxy + dx²−y² − (dxz + dyz)/2 − dz² is +0.04, with z along the axis of Vzz. These counts move charge from anions to cations, so they compare only between sites with like neighbours, and to about 0.03 electron. A positive imbalance makes Vzz more positive, but uneven p orbitals, which aren't counted, often outweigh it.", "The gradient at Au is less sure than the known error says. Those of linear gold(I) were 11 to 38% too small, and those of square-planar gold(III) up to 1.9 mm/s off, most of all where the measured one is near zero.", "At Hf, Zr and Sb, a coarser mesh of k-points may change the gradient by up to a quarter, or by 0.04 × 10²¹ V/m² where it is small.", "Where the asymmetry is near 1, Vzz's sign and axis say little."]}, "run_times": {"this_property": ["r²SCAN single point with electric field gradients (9 atoms, 2,662 k-points): 3.6 min on 4 vCPUs (Intel Xeon).", "r²SCAN single point with electric field gradients on a coarser k-mesh as a check (9 atoms, 1,377 k-points): 3.1 min on 4 vCPUs (Intel Xeon).", "r²SCAN single point (9 atoms, 637 k-points): 46 s on 4 vCPUs (AMD EPYC).", "Together these used 30 vCPU-minutes."]}}